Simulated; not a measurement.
{"formula": "Nb3SI4Br3", "space_group": "P3m1", "property": "refractive index and optical absorption", "method": {"name": "r²SCAN+rVV10 by independent particles, moved to HSE06's gap, without excitons, local fields, phonons or spin–orbit coupling", "program": "dft", "known_error": "In our tests on 54 crystals with direct gaps over 1.2 eV, it missed the refractive index measured below the gap by 3% on average, while Abbe numbers were about a quarter too high, and absorption near the edge was often only half the measured."}, "notes": ["Local fields would lower the index and the absorption most for light polarised perpendicular to its layers. In our tests on four layered semiconductors, that index less the one within the layers was 0.2 to 0.6 too high, so a large birefringence may be half the real one, and a small one many times too small or of the wrong sign. If p, d or f levels of I form a band edge, spin–orbit coupling mixes them, which can brighten a weak or forbidden transition, though not one that parity forbids.", "The onsets share the error of HSE06's gap. We have no test on such crystals, and in our tests on other compounds of early transition metals HSE06 was usually wider than the measured gap, mostly an edge of absorption, by 0.4 to 1.0 eV."], "caution": "Some of these results are doubtful; see the notes after them.", "values": {"refractive_index_at_long_wavelengths": 2.81, "electronic_permittivity": 7.87, "refractive_index_at_589_nm": 2.81, "refractive_index_at_589_nm_by_polarisation": {"across c": 2.77, "along c": 2.89}, "birefringence_at_long_wavelengths": 0.446, "birefringence_at_589_nm": 0.127, "abbe_number": null, "onset_of_direct_absorption_at_1_per_μm_eV": 1.52, "onset_above_band_gap_eV": 0.0, "onset_of_direct_absorption_at_10_per_μm_eV": 1.71, "direct_absorption_at_589_nm_per_μm": 11, "efficiency_of_an_ideal_solar_cell_0.5_μm_thick_by_direct_absorption_percent": 31.8}, "structure": {"cell": {"a": 7.447, "c": 6.57}, "sites": [["Nb", "3d", 0.1294, 0.8706, 0], ["S", "1a", 0, 0, 0.263], ["I", "1b", "1/3", "2/3", 0.7716], ["I", "3d", 0.5028, 0.4972, 0.2402], ["Br", "3d", 0.8351, 0.1649, 0.7446]], "relaxed_in": "r²SCAN+rVV10", "starting_structure": "a calculated one, made by putting other elements into a structure from the Materials Project or the Crystallography Open Database and relaxing it with the learned potential PET-OMat"}, "ground_state": {"method": "r²SCAN+rVV10", "program": "dft", "energy_above_hull_meV_per_atom": 0, "magnetic_order": "none"}, "notes_on_the_results": {"notes": ["Every transition is moved up by 0.60 eV, which makes the least direct gap 1.52 eV, as in HSE06. That is also its band gap.", "The transition across r²SCAN+rVV10's least direct gap, at Γ, is weak: its Kane energy 2|p|²/m is 0.05 eV, as a mean over polarisations (0.07 across c and 0.00 along c). That is summed over the 2 transitions within about 0.03 eV of the lowest. The first transition at that point whose mean Kane energy is 1 eV or more lies 1.18 eV higher.", "The polarisations' onsets lie close together: their spread, from where one reaches 1 per μm to where all do, is 0.02 eV.", "Up to 9 eV, the mean ε₂, smoothed by 0.1 eV, has 6 peaks, of which the lowest in energy and the most prominent are 4.5 at 1.8 eV, 4.8 at 2.7 eV, 8.0 at 3.6 eV and 8.0 at 6.3 eV.", "Light of 589 nm lies above the direct gap, so the index there is the real part of a complex one, which we haven't tested and which can change fast with the wavelength. The mean index rises by 0.6829 from 656 to 486 nm, for an Abbe number of 2.6, which doesn't count, since the crystal absorbs at or near those wavelengths.", "Sunlight (AM1.5G) offers 28.4 mA/cm² above the band gap of 1.52 eV, of which a film 500 nm thick on a mirror, with no reflection at its front, absorbs 28.3. With only the radiative loss of a perfect absorber with that gap, a film's efficiency would be 31.8%.", "Spin–orbit coupling, which is left out, narrows the least direct gap by 0.14 eV, and may move the onsets by as much.", "The remaining notes are on the crystal's structure and ground state.", "At its size, the gap in r²SCAN+rVV10 is typically 20 to 40% too narrow, by our tests, and can be under half the real one."]}, "run_times": {"this_property": ["HSE06 single point with band energies (11 atoms, 4×4×4 k-mesh, bands at 3 k-points): 63 s on 16 vCPUs (Intel Xeon).", "r²SCAN+rVV10 single point with independent-particle optics (11 atoms, 150 k-points, 139 bands, k·p interpolation between the k-points): 2.7 min on 4 vCPUs (Intel Xeon).", "r²SCAN+rVV10 single point with independent-particle optics (11 atoms, 150 k-points, 1 k-point for the optics, 33 empty bands): 78 s on 4 vCPUs (Intel Xeon).", "Together these used 33 vCPU-minutes."]}}